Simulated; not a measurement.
{"formula": "LaAu3Al4", "space_group": "P4/mmm", "property": "electric field gradients and quadrupole couplings", "method": {"name": "r²SCAN", "program": "dft", "known_error": "These runs use's own PAW data, which differ from the ground state's."}, "notes": ["The gradients are for atoms at rest. Vzz is the tensor's principal value of largest size. A coupling is the size of eQVzz/h, for the isotope's tabulated quadrupole moment Q (Stone, IAEA, INDC(NDS)-0833, 2021). A site's number counts its element's sites in the structure's order.", "Spin–orbit coupling is left out, which can move the gradients at and beside Au. In our tests it moved some heavy elements' by next to nothing, and Bi's in Bi₂Se₃ by over half."], "caution": "Some of these results are doubtful; see the notes after them.", "structure": {"cell": {"a": 4.286, "c": 8.665}, "sites": [["La", "1a", 0, 0, 0], ["Au", "1b", 0, 0, 0.5], ["Au", "2h", 0.5, 0.5, 0.1613], ["Al", "4i", 0, 0.5, 0.3287]], "relaxed_in": "r²SCAN", "starting_structure": "a calculated one from the Alexandria database"}, "values": {"sites": {"La": {"Vzz_1e21_V_per_m2": 11.1, "asymmetry": 0.0, "isotope": "139La", "quadrupole_coupling_size_MHz": 55.4, "highest_NQR_line_MHz": 11.9}, "Au1": {"Vzz_1e21_V_per_m2": 12.8, "asymmetry": 0.0, "Vzz_axis": "along c", "isotope": "197Au", "quadrupole_coupling_size_MHz": 170, "highest_NQR_line_MHz": 84.8}, "Au2": {"Vzz_1e21_V_per_m2": -8.95, "asymmetry": 0.0, "Vzz_axis": "along c (towards a neighbouring Au)", "isotope": "197Au", "quadrupole_coupling_size_MHz": 118, "highest_NQR_line_MHz": 59.2}, "Al": {"Vzz_1e21_V_per_m2": 0.77, "asymmetry": 0.82, "isotope": "27Al", "quadrupole_coupling_size_MHz": 2.73, "highest_NQR_line_MHz": 0.744}}}, "ground_state": {"method": "r²SCAN", "program": "dft", "energy_above_hull_meV_per_atom": 1, "magnetic_order": "none"}, "notes_on_the_results": {"notes": ["By Löwdin's projections in the DFT code, Au1's d orbitals hold 9.50 electrons, and dxy + dx²−y² − (dxz + dyz)/2 − dz² is −0.02, with z along the axis of Vzz; Au2's d orbitals hold 9.55 electrons, and dxy + dx²−y² − (dxz + dyz)/2 − dz² is −0.02, with z along the axis of Vzz. These counts move charge from anions to cations, so they compare only between sites with like neighbours, and to about 0.03 electron. A positive imbalance makes Vzz more positive, but uneven p orbitals, which aren't counted, often outweigh it.", "The gradient at Au1 and Au2 is less sure than the known error says. Those of linear gold(I) were 11 to 38% too small, and those of square-planar gold(III) up to 1.9 mm/s off, most of all where the measured one is near zero.", "At La and Al, a coarser mesh of k-points may change the gradient by up to a quarter, or by 0.04 × 10²¹ V/m² where it is small.", "Where the asymmetry is near 1, Vzz's sign and axis say little."]}, "run_times": {"this_property": ["r²SCAN single point with electric field gradients (8 atoms, 2,560 k-points): 63 s on 4 vCPUs (Intel Xeon).", "r²SCAN single point with electric field gradients on a coarser k-mesh as a check (8 atoms, 1,152 k-points): 20 s on 4 vCPUs (Intel Xeon).", "r²SCAN single point (8 atoms, 512 k-points): 16 s on 4 vCPUs (AMD EPYC).", "Together these used 6.6 vCPU-minutes."]}}